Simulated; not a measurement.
{"formula": "Rb5AmO4", "space_group": "Pmmn", "property": "magnetic ground state among collinear orders", "method": {"name": "r²SCAN+rVV10", "program": "dft", "known_error": "On compounds of Ce, Yb and the actinides in our tests, it told rightly whether a magnet has a net moment or is an antiferromagnet in 29 of 41, and gave moments to 30 of 43 that have no magnetic order."}, "notes": ["The moments are spins alone, and a site's is that within a sphere whose radius is about 0.4 of its atom's shortest bond.", "A label such as O1 counts that element's sites, in the structure's order.", "The values with spin–orbit coupling rest on a further run, with no atom moved and the spins started along c. All the others leave it out.", "Nearly all the compounds of Am from which the hull is built are copies of like elements' compounds, so a missing competing phase is likelier than usual.", "A partly filled 5f shell has several states in r²SCAN, and a calculation can end in one that is up to 0.1 eV per atom above the lowest, with another gap and another ranking of the magnetic orders. In our tests against measurement, r²SCAN bound trivalent americium too weakly, by about 0.8 eV for each Am atom, and tetravalent by 0.4. So it can make americium divalent where it really isn't.", "The moments on americium are the spins alone, without the orbital moment. In trivalent americium, the usual kind, the orbital moment cancels the spin, so americium may really have no moment.", "r²SCAN puts the filled 5f levels of americium too high and the empty ones too low, so the real gap may be much wider than r²SCAN's, as it was by 1.5 to 2 eV in our tests of three dioxides.", "With spin–orbit coupling a gap in r²SCAN+rVV10 is usually too narrow, so it needn't be nearer the real one than the gap without."], "caution": "Some of these results are doubtful; see the notes after them.", "values": {"magnetic_order": "antiferromagnetic", "kind_of_order_is_decided_in_this_method": true, "net_moment_μB_per_formula_unit": 0.0, "site_moments_μB": {"Am": [5.04, -5.04], "O1": [0.04, -0.04], "O2": [0.08, -0.08]}, "with_spin_orbit": {"sizes_of_spin_moments_μB": {"Am": 4.82}}, "without_it_on_the_same_k_points": {"sizes_of_spin_moments_μB": {"Am": 5.04}}, "list_of_orders": [{"order": "the ground state's order (spins opposed in all of the Am–Am pairs at 6.45 Å and all at 6.89 Å)", "energy_meV_per_magnetic_atom": -2.3}, {"order": "spins opposed in all of the Am–Am pairs at 6.45 Å and half at 6.89 Å", "energy_meV_per_magnetic_atom": -1.4}, {"order": "spins opposed in none of the Am–Am pairs at 6.45 Å and all at 6.89 Å", "energy_meV_per_magnetic_atom": -1.0}, {"order": "spins opposed in none of the Am–Am pairs at 6.45 Å and half at 6.89 Å", "energy_meV_per_magnetic_atom": -0.8}, {"order": "parallel spins", "energy_meV_per_magnetic_atom": 0}]}, "structure": {"origin_choice": 2, "cell": {"a": 8.613, "b": 8.971, "c": 6.451}, "sites": [["Rb", "2a", 0.25, 0.25, 0.1583], ["Rb", "8g", 0.016, 0.5617, 0.2568], ["Am", "2b", 0.25, 0.75, 0.7705], ["O", "4e", 0.25, 0.5433, 0.9601], ["O", "4f", 0.5236, 0.25, 0.3812]], "relaxed_in": "r²SCAN+rVV10", "starting_structure": "a guess, made by putting other elements into another crystal's structure, with its cell estimated from like compounds, by learned potentials and a fit to DFT's volumes"}, "ground_state": {"method": "r²SCAN+rVV10", "program": "dft", "energy_above_hull_meV_per_atom": 11}, "notes_on_the_results": {"notes": ["By their coarse meshes of k-points, the list's energies can be several meV off.", "Spins are opposed in all of the Am–Am pairs at 6.45 Å and in all at 6.89 Å. The spins form (001) layers 3.0 to 3.5 Å apart, two up and two down. With its spins parallel, the net moment is 6.00 μB per formula unit, which counts the spin outside the spheres too.", "This is the lowest state found from six collinear starts. The list's distances and energies, per Am, are from rougher runs with fewer k-points, on the structure relaxed from parallel spins. With the full k-points, and relaxed only where that promised a gain, this state lies 2.3 meV per Am below parallel spins. Relaxing this order promised next to no gain, so its structure is the one to which the parallel start relaxed. The list leaves out further states, from −0.4 up.", "The ground state's band edges weren't searched for again with spin–orbit coupling, so its gap with that may be too wide."]}}